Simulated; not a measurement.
{"formula": "AgAu6In", "space_group": "Amm2", "property": "Mössbauer parameters", "of": {"nucleus": "197Au"}, "method": {"name": "r²SCAN", "program": "dft", "known_error": "Those of linear gold(I) were 11 to 38% too small, and those of square-planar gold(III) up to 1.9 mm/s off, most of all where the measured one is near zero."}, "notes": ["Spin–orbit coupling is left out, which can move the gradients at and beside Au and In. In our tests it moved some heavy elements' by next to nothing, and Bi's in Bi₂Se₃ by over half.", "Where the asymmetry is near 1, the signs and Vzz's axis say little."], "caution": "Some of these results are doubtful; see the notes after them.", "structure": {"cell": {"a": 4.115, "b": 8.311, "c": 8.385}, "sites": [["Ag", "2a", 0, 0, 0], ["Au", "2a", 0, 0, 0.4919], ["Au", "2b", 0.5, 0, 0.2438], ["Au", "4d", 0, 0.248, 0.743], ["Au", "4e", 0.5, 0.2447, 0.9897], ["In", "2b", 0.5, 0, 0.7382]], "relaxed_in": "r²SCAN", "starting_structure": "a calculated one from the Alexandria database"}, "values": {"sites": {"Au1": {"isomer_shift_mm_per_s": null, "quadrupole_splitting_mm_per_s": -0.6, "Vzz_1e21_V_per_m2": -5.2, "asymmetry": 0.71, "Vzz_axis": "along b"}, "Au2": {"isomer_shift_mm_per_s": null, "quadrupole_splitting_mm_per_s": 0.21, "Vzz_1e21_V_per_m2": 1.79, "asymmetry": 0.9, "Vzz_axis": "along a"}, "Au3": {"isomer_shift_mm_per_s": null, "quadrupole_splitting_mm_per_s": -0.6, "Vzz_1e21_V_per_m2": -5.25, "asymmetry": 0.68, "Vzz_axis": "at 47° to its shortest bond (to Au)"}, "Au4": {"isomer_shift_mm_per_s": null, "quadrupole_splitting_mm_per_s": 0.77, "Vzz_1e21_V_per_m2": 7.29, "asymmetry": 0.01, "Vzz_axis": "towards a neighbouring In"}}}, "ground_state": {"method": "r²SCAN", "program": "dft", "energy_above_hull_meV_per_atom": 16, "magnetic_order": "none"}, "notes_on_the_results": {"notes": ["The parameters are for atoms at rest. Velocities are for the γ ray of 77.3 keV. The splitting has the sign of eQVzz, for the ground level's tabulated quadrupole moment Q of +547 mb (Stone, IAEA, INDC(NDS)-0833, 2021). A site's number counts its element's sites in the structure's order.", "At Au1 the isomer shift comes out as −0.39 mm/s.", "At Au1, a coarser mesh of k-points changes the quadrupole splitting by 0.03 mm/s.", "At Au2 the isomer shift comes out as −0.44 mm/s.", "At Au3 the isomer shift comes out as +0.05 mm/s.", "At Au3, a coarser mesh of k-points changes the quadrupole splitting by 0.04 mm/s.", "At Au4 the isomer shift comes out as −0.07 mm/s.", "By Löwdin's projections in the DFT code, Au1's d orbitals hold 9.75 electrons, and dxy + dx²−y² − (dxz + dyz)/2 − dz² is −0.02, with z along the axis of Vzz; Au3's d orbitals hold 9.75 electrons, and dxy + dx²−y² − (dxz + dyz)/2 − dz² is −0.02, with z along the axis of Vzz; Au4's d orbitals hold 9.75 electrons, and dxy + dx²−y² − (dxz + dyz)/2 − dz² is +0.04, with z along the axis of Vzz. These counts move charge from anions to cations, so they compare only between sites with like neighbours, and to about 0.03 electron. A positive imbalance makes Vzz more positive, but uneven p orbitals, which aren't counted, often outweigh it.", "The isomer shift is against a source in Pt, from the density at the nucleus by a straight line that is fitted to the measured shifts of 12 sites. It misses those by nearly a fifth of their range, so the shift isn't given as a value."]}, "run_times": {"this_property": ["r²SCAN single point with electric field gradients (8 atoms, 2,744 k-points): 5.2 min on 4 vCPUs (Intel Xeon).", "r²SCAN single point with electric field gradients on a coarser k-mesh as a check (8 atoms, 1,296 k-points): 75 s on 4 vCPUs (Intel Xeon).", "r²SCAN single point (8 atoms, 600 k-points): 66 s on 4 vCPUs (AMD EPYC).", "Together these used 30 vCPU-minutes."]}}